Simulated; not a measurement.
{"property": "migration barrier, by several methods", "host": "ZnTe", "host_structure": "zinc-blende", "defect": "interstitial Mg", "charge": 2, "unpaired_electrons": 0, "definition": "The highest point of the lowest path that was found on which the guest can travel without end in at least one direction, counted from the defect's lowest form (a form is a relaxed local minimum), at a fixed charge and spin. As for diffusion in equilibrium, the path needn't pass through that form, though a guest that starts there has to get out of it first. The guest may take a host atom's site while that atom stays beside it (within 3.3 Å for the lowest form, unless the path has a lower one, and about 4.7 Å on the way, or 0.3 Å more in the larger cell). It leaves out the energy to form the defect, and any trapping at others. That path is r²SCAN's, for travel in all three dimensions. Only this charge was tried. It needn't be the stable one at a given Fermi level.", "in_every_method": "The structures are r²SCAN's, in fixed supercells on the host's r²SCAN lattice, and the other methods' values are at those. A method shares the doubts of those that it builds on. There is no zero-point, thermal or spin–orbit term, and the two functionals have no added dispersion term. The values are for supercells with no spin polarisation, and a state with opposite moments on two parts of the defect can be lower. A charged cell has a uniform background, and no correction, which would nearly cancel in a barrier.", "check_against_measurements": "Only the two functionals were set against measurements of anything like this defect. The search can miss a lower form or path, which no later method would mend, and a measured barrier can include trapping or be along a harder direction.", "methods": [{"method": "r²SCAN", "program": "dft", "how": "Plane-wave PAW DFT, on the host's r²SCAN lattice, with the supercell fixed and all atoms free. Forms were relaxed from many starts and joined by climbing-image elastic bands, in r²SCAN at 420 eV, in 64 sites with 2×2×2 k-points. The search then went on from its low forms and hops in 128 sites with one mean-value k-point. In all it took 49 relaxations and 15 bands in r²SCAN. r²SCAN's barrier is from single points on the deciding structures, at 520 eV with 2×2×2 k-points. Those runs were made earlier, and aren't among the times below.", "known_error": "It missed 10 loosely measured barriers of interstitials, most in nitrides, by 0.43 eV on average (at worst 1.15 too low).", "barrier_eV": 0.61}, {"method": "HSE06", "program": "dft", "how": "r²SCAN's value, plus the change from r²SCAN to HSE06 in self-consistent single points, in 64 sites at 520 eV with 2×2×2 k-points.", "known_error": "With its own structures it did about as well as r²SCAN on those.", "barrier_eV": 0.63}, {"method": "RPA+ on r²SCAN's orbitals", "program": "dft", "how": "r²SCAN's value, plus the change from r²SCAN to exact exchange with random-phase correlation and a local short-range correction, evaluated once on r²SCAN's orbitals. That is for the whole cell of 64 sites at 500 eV, without the cores' correlation, at the one k-point (½, ½, 0).", "known_error": "It wasn't checked on this sort of defect, and was no nearer than r²SCAN to other guests' measured barriers. Another k-point moved its change by up to 0.24 eV in a test with a small gap, and by 0.03 or less in four others.", "barrier_eV": 0.57, "each_run_with_its_scf": ["52.0 minutes on 32 vCPUs, with 30 GiB", "43.8 minutes on 32 vCPUs, with 30 GiB"]}, {"method": "RPA+ on HSE06's orbitals", "program": "dft", "how": "HSE06's value, plus the change from HSE06 to exact exchange with random-phase correlation and a local short-range correction, evaluated once on HSE06's orbitals. That is for the whole cell of 64 sites at 500 eV, without the cores' correlation, at the one k-point (½, ½, 0).", "known_error": "It wasn't checked on this sort of defect, and was no nearer than r²SCAN to other guests' measured barriers. Other k-points moved its change by up to 0.05 eV in five hops in Si and Ge.", "barrier_eV": 0.58, "each_run_with_its_scf": ["48.1 minutes on 32 vCPUs, with 38 GiB", "47.5 minutes on 32 vCPUs, with 38 GiB"]}, {"method": "CCSD(T) embedded in RPA+", "program": "dft", "how": "The value in RPA+ on HSE06's orbitals, plus the change when coupled cluster with singles, doubles and perturbative triples replaces it for a region around the defect, in the same cell and at the same k-point. It keeps about 8 to 11 virtual natural orbitals for each occupied one, with an MP2 correction for more. The rest of the crystal stays in RPA+.", "known_error": "It wasn't checked on this sort of defect, and was no nearer than r²SCAN to other guests' measured barriers. A larger region or more virtual orbitals moved it by up to 0.03 eV in five simple closed-shell hops.", "why_null": "It wasn't run, since a region of whole shells, with all the nearest neighbours of the atoms that change, would have over about 48 occupied orbitals, the limit that was set for these machines' memory.", "barrier_eV": null}], "structures": {"about": "r²SCAN's places in the smaller cell, in Å, of the atoms near the change, at the minimum and then at the saddle, where like atoms are paired by nearness. The saddle needn't lie beside the minimum, so the arrows needn't show a single hop, and an atom's periodic image may be nearer to the guest than the place that is shown.", "unit_cell_ang": [[6.114, 0.0, 0.0], [0.0, 6.114, 0.0], [0.0, 0.0, 6.114]], "supercell_ang": [[0.0, 0.0, 12.228], [12.228, 0.0, 0.0], [0.0, 12.228, 0.0]], "atoms": ["Mg 0.00 0.00 0.00 → 0.81 0.81 0.81", "Te 0.00 -0.01 3.04 → -0.06 -0.07 3.17", "Te 0.00 3.05 0.00 → -0.06 3.17 -0.07", "Te 3.05 0.00 0.00 → 3.17 -0.07 -0.07", "Zn -1.64 1.64 1.65 → -1.76 1.60 1.60", "Zn 1.65 -1.65 1.63 → 1.61 -1.77 1.60", "Zn 1.64 1.64 -1.65 → 1.61 1.60 -1.77", "Zn -1.64 -1.64 -1.64 → -1.53 -1.53 -1.53", "Te -3.04 0.00 0.00 → -3.06 0.00 0.00", "Te 0.00 0.00 -3.05 → 0.00 0.00 -3.07", "Te 0.00 -3.05 0.00 → 0.00 -3.07 0.00"]}, "run_times": ["r²SCAN single point, in the DFT code, 2 runs (65 atoms): 29 to 39 s each on 16 vCPUs (AMD EPYC).", "HSE06 single point, in the DFT code, 2 runs (65 atoms): 239 to 259 s each on 16 vCPUs (AMD EPYC).", "RPA+ single point on r²SCAN's orbitals, in the DFT code, 2 runs (65 atoms): 2,629 to 3,125 s each on 32 vCPUs (AMD EPYC).", "RPA+ single point on HSE06's orbitals, in the DFT code, 2 runs (65 atoms): 2,848 to 2,886 s each on 32 vCPUs (AMD EPYC)."]}